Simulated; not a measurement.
{"step": "Ru(C2H5)Cp(CO)2* → Ru(cyclo[CCHCHCHCH])(C2H5)(CO)2* + H*", "abbreviations": {"Cp": "cyclopentadienyl, C5H5"}, "face": "Ru(0001)", "about": "Part of a network of reactions for the thermal atomic layer deposition of Ru on itself. The slab was cut from the crystal at rev-vdW-DF2's lattice (a = 2.711, c = 4.276 Å), and is 6.4 Å thick, with its lowest 50% of atoms held. In rev-vdW-DF2's tests of this slab with Cl, CO and an adatom, a finer k-mesh than the energies' moved an energy of adsorption by up to 0.01 eV (0.5%), a wider cell (where the site was the same) by 0.01 eV (0.6%), and more held layers by 0.07 eV (3.3%), where the percentages are of those energies' mean size.", "method": "Plane-wave PAW DFT in our DFT code. rev-vdW-DF2 made the structures and vibrations, from starts that learned potentials proposed, and r²SCAN+rVV10, optB88-vdW and RPBE are single points on those structures. optB88-vdW is close kin to rev-vdW-DF2, so their agreement shows little, and RPBE has no dispersion, so it binds large fragments too weakly. A star marks what is adsorbed. Each fragment is alone in its cell on a clean face, where a film that grows is crowded and rough. Energies are electronic, with no zero-point energy unless they say so. The slab is Ru100, with its lowest 50 atoms held, in a cell of 1.59 nm² by 25 Å, with a dipole correction. Its k-mesh is 2×2 shifted for structures and 3×3 shifted for energies, which are extrapolated from a Gaussian smearing of 0.2 eV. Each energy had a search for lower electronic states. rev-vdW-DF2's also tested for a magnet, and the other methods have spin only where it found one. Wavenumbers are with the slab held still, so by the reduced mass the stretch of a bond to one of its atoms is too low, by up to about half where that atom is much the lighter. Reactants and products are each at their lowest found, and apart, from runs that aren't among those timed here. For a metal complex that any cycle doses, a whole silane, H2, O2, O3 and N2O, that is only among the forms in which it lands from the gas. Free molecules and solids were relaxed in rev-vdW-DF2 too, in cells and meshes of their own, and each method has one cutoff for them and the slab. Atoms count as bonded within 1.22 times the sum of their covalent radii plus 0.1 Å, and hollows of different stacking aren't told apart.", "search": "The learned potential PET-MAD began 18 scans and 40 guesses with the bonds half made, and refined the lowest, which it also tried at 24 other places. Another learned potential climbed from 32 copies of the lowest tops. DFT tried 2 of the lowest paths, and a lower one may exist. Moves between sites and conformers are taken to be faster than the step. One calculator jumped between all these structures, which is the likely cause of any warning on its trajectory's energy.", "known_errors": ["Against 15 barriers of small molecules on Ru, Rh, Ir and NiAl, derived from measurements (three are those of functionals that match molecular beams, one of them RPBE), the mean absolute error was 0.41 eV (46% of the mean size) in rev-vdW-DF2, 0.50 (55%) in r²SCAN+rVV10, 0.35 (39%) in optB88-vdW and 0.16 (18%) in RPBE. On average rev-vdW-DF2 put the 7 from the gas 0.56 eV (77%) too low, the 5 splittings on the surface 0.29 eV (31%) too low and the 3 recombinations 0.28 eV (22%) too high. In rev-vdW-DF2, 29 differences between them of over 0.2 eV (0.87 on average) were 58% off, and 86% had the right sign. So rev-vdW-DF2 missed our pass mark (0.2 eV and 25%, with differences under 50% off and 85% right in sign). RPBE met it. Trends between faces are barely tested. No measured case had a halogen, a precursor or a large ligand, or was on Mo or a silicide.", "In all 26 whole reactions that were checked against tabulated enthalpies (of metal halides, carbonyls and RuO₄), all four methods put the way from the gaseous precursor to the film too far uphill, by a mean 1.6 to 1.9 eV a molecule (47% to 57% of the mean size). Their spread doesn't show this error, and how it's shared among the steps is unknown.", "A random 162 steps were searched again on PET-MAD alone, about three times as hard and from another seed. In rev-vdW-DF2 its top was over 0.1 eV lower (about 14% of a typical barrier) in 24, and that much higher in 11. Only 10 of the lower ones were converged saddles that lead to the products, and those were at most 0.5 eV lower.", "As a test of the program alone, VASP made r²SCAN+rVV10 single points on the same structures for 1099 steps of smaller fragments without spin. Its barriers differed from our DFT code's by a mean 0.004 eV (0.6% of their mean size), and by at most 0.03."], "outcome": "The top is a saddle that was converged on DFT's forces, with a negative curvature along its mode. DFT relaxations from its two sides gave the structures before and after it. Those could stop at 0.05 eV/Å, so either may be a shelf and no true minimum.", "top_above_the_reactants_eV": {"rev-vdW-DF2": 0.19, "r²SCAN+rVV10": 0.15, "optB88-vdW": 0.3, "RPBE": 0.49, "range": "0.34 eV, 120% of their mean size (0.15 eV without RPBE)"}, "top_above_the_free_molecule_eV": {"rev-vdW-DF2": -2.62, "r²SCAN+rVV10": -3.17, "optB88-vdW": -2.34, "RPBE": 0.15, "range": "3.32 eV, 160% of their mean size (0.83 eV without RPBE)", "signs": "differ, but only by RPBE's"}, "reaction_energy_eV": {"rev-vdW-DF2": -1.62, "r²SCAN+rVV10": -1.75, "optB88-vdW": -1.45, "RPBE": -1.13, "range": "0.62 eV, 42% of their mean size (0.30 eV without RPBE)", "signs": "agree"}, "rates": {"about": "By transition-state theory, at kT/h over the highest in free energy of the top and the two sides, with no tunnelling, diffusion or count of equivalent paths. Where two fragments meet, a constant is per site, and is to be multiplied by both coverages. The adsorbate's atoms vibrate harmonically on a rigid slab, with imaginary modes and those under 50 cm⁻¹ raised to that, which understates the entropy of what is loosely bound.", "°C": [200, 300, 400], "forward": {"rev-vdW-DF2_zero_point_change_to_the_top_eV": -0.19, "rev-vdW-DF2_prefactor_over_the_top_at_300_°C_per_s": "3.8e+12", "log10_rate_constant_per_s": {"rev-vdW-DF2": [12.5, 12.6, 12.7], "r²SCAN+rVV10": [13.0, 13.0, 13.0], "optB88-vdW": [11.3, 11.6, 11.8], "RPBE": [9.3, 10.0, 10.4], "range": [3.7, 3.0, 2.6], "range_without_RPBE": [1.7, 1.4, 1.2]}}, "backward": {"rev-vdW-DF2_zero_point_change_to_the_top_eV": 0.05, "rev-vdW-DF2_prefactor_over_the_top_at_300_°C_per_s": "1.3e+13", "log10_rate_constant_per_s": {"rev-vdW-DF2": [-6.7, -3.2, -0.8], "r²SCAN+rVV10": [-7.7, -4.0, -1.4], "optB88-vdW": [-6.1, -2.7, -0.3], "RPBE": [-4.7, -1.5, 0.7], "range": [3.0, 2.5, 2.1], "range_without_RPBE": [1.6, 1.3, 1.1]}}, "from_the_gas": {"about": "Of an ideal gas that is trapped at every collision, and then either leaves or takes this step, on 15 sites a nm².", "collisions_per_site_and_s_at_10_Pa": [5100.0, 4600.0, 4300.0], "log10_chance_per_collision": {"rev-vdW-DF2": [0.0, 0.0, 0.0], "r²SCAN+rVV10": [0.0, 0.0, 0.0], "optB88-vdW": [0.0, 0.0, 0.0], "RPBE": [-6.7, -6.7, -6.6], "range": [6.7, 6.7, 6.6], "range_without_RPBE": [0.0, 0.0, 0.0]}}}, "in_rev-vdW-DF2": {"apart": {"Ru(C2H5)Cp(CO)2*": "Ru to 3 Ru; C to 3 Ru (×2); O to 1 Ru (×2)", "Ru(cyclo[CCHCHCHCH])(C2H5)(CO)2*": "Ru to 3 Ru; C to 1 Ru (×5); C to 3 Ru", "H*": "H to 3 Ru"}, "along_the_path": {"before": {"eV_against_the_top_on_the_structures_mesh": -0.13, "parting_C17–H18_Å": 1.12, "bonded": "Ru to 3 Ru; C to 3 Ru (×2); O to 1 Ru (×2)"}, "top": {"eV_against_the_top_on_the_structures_mesh": 0.0, "parting_C17–H18_Å": 1.46, "bonded": "Ru to 3 Ru; C to 1 Ru; H to 1 Ru; C to 3 Ru (×2); O to 1 Ru (×2)"}, "after": {"eV_against_the_top_on_the_structures_mesh": -0.56, "parting_C17–H18_Å": 2.49, "bonded": "Ru to 3 Ru; C to 1 Ru; H to 3 Ru; C to 3 Ru (×2); O to 1 Ru (×2)"}}, "at_the_top": {"bonds_to_the_slab_Å": {"Ru1–Ru(s)": [2.76, 2.76, 2.83], "C17–Ru(s)": [2.1], "H18–Ru(s)": [1.7], "C19–Ru(s)": [2.2, 2.23, 2.25], "O20–Ru(s)": [2.15], "C21–Ru(s)": [2.19, 2.23, 2.26], "O22–Ru(s)": [2.15]}, "own_bonds_Å": {"Ru1–C2": 2.21, "C2–C5": 1.52, "Ru1–C9": 2.33, "Ru1–C11": 2.25, "C9–C11": 1.42, "Ru1–C13": 2.25, "C11–C13": 1.44, "Ru1–C15": 2.33, "C13–C15": 1.42, "Ru1–C17": 2.36, "C9–C17": 1.45, "C15–C17": 1.45, "Ru1–C19": 1.99, "C19–O20": 1.25, "Ru1–C21": 1.98, "C21–O22": 1.25}, "bader_charge_e": -1.05, "bader_charges_e": {"Ru1": 0.71, "C2": -0.11, "C5": 0.03, "C9": -0.09, "C11": -0.1, "C13": -0.1, "C15": -0.09, "C17": -0.22, "C19": 0.38, "O20": -1.06, "C21": 0.38, "O22": -1.05}, "work_function_eV": {"clean": 5.29, "with_it": 4.53}, "d_band_centre_of_the_bonded_atoms_when_clean_eV": -1.46, "largest_move_of_a_slab_atom_Å": 0.19, "wavenumbers_cm-1": "763i 56 75 77 101 117 121 155 160 176 181 246 261 273 275 304 306 331 337 354 363 401 415 424 437 470 562 563 592 671 797 803 815 822 862 885 937 946 984 1012 1026 1044 1096 1148 1160 1234 1268 1328 1341 1374 1385 1392 1399 1413 1416 1429 1698 2901 2948 2967 2976 3027 3093 3095 3144 3155", "structure_Å": "Ru1 0.00 0.00 2.37; C2 1.43 0.83 3.84; H3 0.80 1.50 4.43; H4 1.70 -0.05 4.44; C5 2.69 1.55 3.41; H6 3.37 0.92 2.83; H7 3.24 1.88 4.31; H8 2.48 2.46 2.82; C9 -1.10 -1.97 2.94; H10 -0.73 -2.96 2.66; C11 -0.71 -1.25 4.09; H12 -0.03 -1.60 4.86; C13 -1.44 -0.01 4.10; H14 -1.40 0.76 4.87; C15 -2.26 0.02 2.94; H16 -2.93 0.83 2.66; C17 -2.04 -1.18 2.16; H18 -3.20 -1.86 1.62; C19 1.65 -0.82 1.62; O20 2.62 -1.43 2.13; C21 0.11 1.84 1.63; O22 0.07 2.98 2.13; Ru(s) 0.22 -1.49 0.05; Ru(s) -1.18 0.93 0.05; Ru(s) 1.58 0.91 0.19; Ru(s) -2.50 -1.45 0.13; Ru(s) 2.99 -1.49 0.01; Ru(s) 0.21 3.32 0.01"}}, "notes": ["Whatever has over nine atoms other than H is in a wider cell than the rest. Each energy is taken against its own cell's clean slab."], "doubts": ["Some of these results are doubtful; see the notes after them."], "notes_on_the_results": {"doubts": ["Ru(cyclo[CCHCHCHCH])(C2H5)(CO)2* has a ligand that touches its Ru only by another atom than the usual C, which is 2.70 Å away.", "Ru(cyclo[CCHCHCHCH])(C2H5)(CO)2* has a ring that lies on the slab, and holds its Ru by only one carbon, so it's well on the way to splitting."]}, "run_times": ["a search for a fragment's poses with the learned potential PET-MAD (122 atoms): 853 s on 16 vCPUs (AMD EPYC).", "a search for a step's saddles with the learned potential PET-MAD (122 atoms): 487 s on 16 vCPUs (AMD EPYC).", "rev-vdW-DF2 search for a saddle and its ends in our DFT code, with the learned potential PET-MAD choosing the steps (122 atoms): 1,167 s on 16 vCPUs (AMD EPYC).", "rev-vdW-DF2 relaxation of a slab in our DFT code (100 atoms): 82 s on 16 vCPUs (AMD EPYC).", "rev-vdW-DF2 single point on a slab in our DFT code, with a search for lower electronic states, 3 runs (100 to 122 atoms): 47 to 779 s each on 16 vCPUs (AMD EPYC).", "r²SCAN+rVV10 single point on a slab in our DFT code, with a search for lower electronic states, 2 runs (100 to 122 atoms): 266 to 367 s each on 16 vCPUs (AMD EPYC).", "optB88-vdW single point on a slab in our DFT code, with a search for lower electronic states, 2 runs (100 to 122 atoms): 78 to 116 s each on 16 vCPUs (AMD EPYC).", "RPBE single point on a slab in our DFT code, with a search for lower electronic states, 2 runs (100 to 122 atoms): 54 to 88 s each on 16 vCPUs (AMD EPYC).", "searches for saddles and their ends with a learned potential, and not DFT (122 atoms): 17 s on one shared H100.", "rev-vdW-DF2 force constants of an adsorbate by finite differences in our DFT code, 4 runs (122 atoms): 887 to 1,486 s each on 16 vCPUs (AMD EPYC)."]}